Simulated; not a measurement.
{"material": "amorphous SiO₂/largely crystalline HfO₂ with an oxide layer of 50% Gd and 50% Y", "family": "dipole layers between amorphous silica and largely crystalline hafnia", "design": {"dopant": "Y", "codopant": "Gd", "share": 50}, "added_cations_1e14_per_cm2": {"Gd": 3.63, "Y": 3.63}, "method": "Learned potentials made this structure. NEP89 quenched the two films, and PET-MAD relaxed them, and then, with every mass set to 25 u, melted the middle of the stack at 5000 K, held it at 3200 K for 4.5 ps, cooled it to 1400 K in 9 ps and then to 100 K, and relaxed it. r²SCAN in VASP at 420 eV (PAW, Γ point, dipole correction) then relaxed it for up to 12 steps, towards 0.12 eV/Å. Atoms tagged 0 stayed where the potentials put them, and those tagged 2 moved as one body. A threshold shift is the vacuum step of a blank, which is the same stack with a layer of HfO₂, less this stack's. The learned potential is poor for open 4f shells, so it melted Y in place of Gd, and only the DFT relaxation tells the two apart. There Gd is trivalent, with its 4f electrons held in the core, so their levels are left out of the gap. Our DFT code has no PAW file of Eu, Gd or Yb with 4f in the core, so VASP calculated these cells. The undoped ones are our DFT code's.", "check_against_measurements": "This method missed its check: for six elements, differences between mean shifts were 0.32 V off, where 0.25 was allowed and predicting no change gives 0.44. That supports a large change's direction, and not its size. The other quantities are unchecked. Measured with Gd alone, in other stacks: about −0.35 V from a cap of unknown dose, though +0.11 V without the gate's silicon overlayer (Caraveo-Frescas et al., Applied Physics Letters, 2012). Measured with Y alone, in other stacks: −0.14 V for 0.1 nm of its oxide, and −0.22 V for 0.7 nm (Zheng et al., IEEE Transactions on Electron Devices, 2022).", "limits": "There is no silicon channel, gate metal or fixed charge, and the layer was put at the interface by hand. The potentials have no explicit long-range electrostatics. PET-MAD's energies favour large dipoles more than r²SCAN's do, so it probably exaggerates differences between layers. The slab's free faces can set its gap. The melt's height is fixed by an assumed volume for each oxide, which the added thickness mostly repeats.", "note": "This is one small glass. Its step scatters from glass to glass by 0.6 to 1.2 V, depending on the layer, so only the mean of many is a prediction. A state's shares are of its weight inside VASP's PAW spheres, and another division would give other shares.", "zero_of_the_shifts": "The blank only adds HfO₂ to HfO₂, which should shift nothing, yet its vacuum step lies 0.26 ± 0.05 V from that of the stack with no layer, for an unknown cause. So the zero of these shifts is unsure by about that much, and those from the blank were mostly more negative than the measured ones.", "threshold_shift_of_all_cells_V": {"mean": -0.5, "standard_error": 0.072, "cells": 128, "mean_from_the_stack_with_no_layer": -0.236}, "r2SCAN": {"vacuum_step_hafnia_less_silica_eV": -2.284, "slab_gap_eV": 3.695, "highest_filled_state_shares": {"Si": 0.01, "O": 0.91, "Hf": 0.0, "Y": 0.0, "Gd": 0.09}, "lowest_empty_state_shares": {"Si": 0.0, "O": 0.14, "Hf": 0.85, "Y": 0.0, "Gd": 0.0}, "threshold_shift_V": 0.443, "largest_force_left_eV_per_angstrom": 0.098, "dopants": {"Gd": {"effective_coordination_number": 4.82, "oxygen_bond_angstrom": 2.257, "share_of_its_oxygens_on_Si": 0.68, "share_of_its_oxygens_on_Hf": 0.32}, "Y": {"effective_coordination_number": 5.87, "oxygen_bond_angstrom": 2.299, "share_of_its_oxygens_on_Si": 0.48, "share_of_its_oxygens_on_Hf": 0.62}}, "Si_O_Si_bridges": 37, "oxygens_on_one_Si": 21, "O_O_bonds": 0}, "structure_from_the_learned_potentials": {"cell_angstrom": [10.5, 10.5, 29.0], "elements": "Si O O O O Si Si O O O Si O Si O O Si Si O Si Si O O O O O O O Si O O Si O O O O O O O Si O Si Si O O Si O Si O O O O Si O O O O Si O O O Si O O Si O O Si O O Si Si Si O O O O Hf O O Hf Hf O O O O O Hf O O O O O Hf O O O Hf O O O O O O Hf O O Hf Hf Hf O O O O O Hf O O Hf Hf Hf O O Hf O O Hf O O O O Hf Hf O O Hf O Hf O Hf Hf O Hf Hf O O O O Y O Gd Gd Y Gd O O Y O O O Y O O O Gd", "tags": "11111010010010001101010101001101001111001001101010010010000111100101101111211121121112111212112221221111212212122111111222222121212211222212222211111111111111111111", "positions_angstrom": [[6.118, 4.998, 13.164], [5.82, 9.074, 9.898], [5.662, 5.96, 14.38], [0.554, 3.441, 11.999], [4.833, 7.97, 11.912], [1.683, 9.349, 5.846], [9.316, 6.503, 9.585], [3.358, 4.165, 8.442], [4.925, 0.256, 5.604], [8.681, 7.394, 10.763], [9.61, 0.079, 6.031], [5.833, 0.377, 8.071], [1.033, 7.431, 12.621], [0.012, 7.313, 8.723], [5.95, 8.423, 5.275], [5.747, 9.278, 8.341], [0.478, 4.831, 11.263], [3.281, 5.876, 16.481], [7.364, 8.308, 6.119], [2.316, 1.93, 16.404], [2.105, 6.207, 7.69], [8.758, 7.428, 13.617], [8.967, 1.576, 5.853], [9.351, 2.876, 14.863], [4.511, 8.769, 7.395], [5.59, 0.193, 12.078], [7.072, 8.589, 7.702], [4.584, 9.181, 5.801], [2.571, 7.028, 12.271], [9.713, 5.058, 10.238], [1.116, 0.447, 8.152], [4.981, 4.167, 12.399], [8.209, 4.13, 6.543], [3.106, 8.949, 5.123], [7.157, 8.751, 12.27], [5.558, 8.107, 18.081], [0.279, 6.027, 12.375], [9.025, 1.587, 10.95], [8.014, 2.541, 6.775], [8.266, 6.064, 8.443], [8.014, 2.181, 9.926], [0.682, 6.831, 7.318], [0.907, 7.991, 6.24], [2.945, 9.069, 10.641], [5.78, 9.212, 11.497], [1.533, 2.036, 8.137], [7.803, 3.281, 15.113], [8.243, 2.182, 8.347], [1.698, 5.064, 10.212], [2.145, 10.183, 7.158], [6.48, 2.259, 6.367], [1.54, 9.794, 11.069], [10.131, 0.107, 7.588], [10.202, 5.732, 6.662], [3.613, 2.538, 19.584], [7.892, 6.78, 5.95], [8.597, 5.654, 6.893], [3.987, 2.076, 7.177], [8.492, 9.428, 5.711], [0.472, 6.224, 16.104], [1.799, 6.328, 16.932], [3.65, 6.6, 9.795], [6.614, 2.694, 10.337], [5.31, 1.259, 6.808], [0.48, 10.253, 5.152], [0.565, 8.553, 11.525], [3.064, 2.584, 8.375], [1.043, 10.49, 9.701], [7.038, 5.951, 12.171], [2.675, 5.5, 9.01], [3.495, 7.591, 11.083], [7.968, 7.27, 12.235], [4.972, 0.232, 14.808], [1.79, 7.673, 17.913], [1.989, 9.202, 22.063], [1.735, 5.206, 18.234], [7.331, 9.203, 18.207], [1.588, 0.282, 12.374], [8.988, 9.202, 22.061], [3.773, 9.312, 18.129], [2.017, 6.664, 19.823], [3.739, 8.876, 23.876], [3.671, 7.886, 19.695], [1.478, 2.474, 17.707], [0.072, 0.032, 20.198], [1.985, 1.23, 21.861], [0.108, 3.949, 18.649], [9.057, 7.967, 18.014], [3.747, 5.383, 20.14], [5.488, 3.951, 22.061], [0.283, 2.543, 20.026], [8.989, 3.954, 22.065], [5.511, 6.753, 19.731], [3.613, 2.902, 16.144], [3.738, 1.183, 23.816], [0.237, 6.435, 23.826], [3.74, 10.315, 22.345], [7.452, 4.243, 16.355], [7.239, 6.434, 23.821], [1.99, 3.954, 22.06], [9.008, 0.066, 18.136], [7.198, 0.07, 20.052], [3.892, 0.107, 20.184], [5.492, 1.459, 19.708], [0.241, 3.624, 23.875], [3.669, 8.599, 16.236], [5.488, 7.73, 23.451], [0.237, 10.317, 22.346], [7.299, 4.071, 18.378], [7.237, 3.624, 23.877], [0.253, 5.268, 20.261], [0.238, 8.878, 23.875], [8.986, 1.23, 21.865], [7.25, 2.622, 19.924], [2.026, 1.325, 19.792], [5.654, 5.504, 18.081], [3.2, 0.591, 16.771], [8.924, 1.393, 19.747], [8.985, 6.696, 19.757], [8.988, 7.73, 23.452], [8.99, 6.482, 21.867], [3.74, 6.434, 23.823], [5.488, 2.479, 23.451], [5.486, 1.229, 21.865], [0.238, 1.184, 23.818], [0.194, 9.233, 18.495], [7.236, 8.875, 23.876], [9.05, 5.234, 18.372], [5.486, 6.477, 21.868], [5.651, 2.771, 17.991], [8.988, 2.479, 23.451], [1.987, 7.731, 23.455], [0.382, 9.586, 16.402], [7.196, 5.346, 20.171], [0.239, 5.069, 22.352], [5.489, 9.201, 22.059], [3.739, 5.068, 22.35], [7.239, 1.183, 23.822], [5.171, 1.438, 16.297], [7.239, 5.066, 22.35], [1.987, 6.482, 21.87], [1.988, 2.479, 23.447], [7.24, 10.317, 22.348], [3.738, 3.625, 23.875], [9.141, 0.195, 14.198], [9.054, 2.693, 18.067], [7.408, 9.036, 16.119], [9.651, 7.878, 15.478], [5.517, 0.175, 17.953], [4.836, 2.267, 11.413], [10.301, 1.666, 12.801], [9.637, 1.062, 16.104], [7.042, 10.167, 14.164], [3.554, 1.988, 9.793], [7.291, 7.869, 19.839], [2.285, 9.764, 14.927], [1.97, 10.174, 18.655], [1.339, 1.453, 15.213], [1.022, 8.126, 14.095], [3.86, 4.185, 18.099], [0.261, 7.8, 19.981], [7.13, 3.804, 13.75], [7.104, 1.764, 15.537], [5.169, 6.917, 16.131]]}, "structure_after_r2SCAN": {"cell_angstrom": [10.5, 10.5, 29.0], "elements": "Si O O O O Si Si O O O Si O Si O O Si Si O Si Si O O O O O O O Si O O Si O O O O O O O Si O Si Si O O Si O Si O O O O Si O O O O Si O O O Si O O Si O O Si O O Si Si Si O O O O Hf O O Hf Hf O O O O O Hf O O O O O Hf O O O Hf O O O O O O Hf O O Hf Hf Hf O O O O O Hf O O Hf Hf Hf O O Hf O O Hf O O O O Hf Hf O O Hf O Hf O Hf Hf O Hf Hf O O O O Y O Gd Gd Y Gd O O Y O O O Y O O O Gd", "tags": "11111010010010001101010101001101001111001001101010010010000111100101101111211121121112111212112221221111212212122111111222222121212211222212222211111111111111111111", "positions_angstrom": [[5.959, 4.961, 12.895], [5.782, 8.972, 9.872], [5.579, 5.887, 14.146], [0.557, 3.32, 11.871], [4.8, 7.961, 11.938], [1.683, 9.349, 5.846], [9.336, 6.474, 9.558], [3.358, 4.165, 8.442], [4.925, 0.256, 5.604], [8.706, 7.362, 10.729], [9.61, 0.079, 6.031], [5.833, 0.377, 8.071], [1.033, 7.322, 12.532], [0.012, 7.313, 8.723], [5.95, 8.423, 5.275], [5.747, 9.278, 8.341], [0.47, 4.748, 11.207], [3.175, 5.86, 16.206], [7.364, 8.308, 6.119], [2.128, 1.882, 16.094], [2.105, 6.207, 7.69], [8.653, 7.184, 13.517], [8.967, 1.576, 5.853], [9.13, 2.701, 14.502], [4.511, 8.769, 7.395], [5.639, 0.128, 12.009], [7.072, 8.589, 7.702], [4.584, 9.181, 5.801], [2.585, 6.956, 12.236], [9.714, 5.015, 10.194], [1.116, 0.447, 8.152], [4.748, 4.245, 12.144], [8.209, 4.13, 6.543], [3.106, 8.949, 5.123], [7.145, 8.651, 12.193], [5.344, 8.092, 17.926], [0.296, 5.907, 12.355], [8.922, 1.444, 10.911], [8.014, 2.541, 6.775], [8.266, 6.064, 8.443], [7.934, 2.1, 9.9], [0.682, 6.831, 7.318], [0.907, 7.991, 6.24], [2.957, 8.974, 10.546], [5.779, 9.144, 11.444], [1.533, 2.036, 8.137], [7.594, 3.144, 14.776], [8.243, 2.182, 8.347], [1.691, 5.076, 10.199], [2.145, 10.183, 7.158], [6.48, 2.259, 6.367], [1.558, 9.675, 10.992], [10.131, 0.107, 7.588], [10.202, 5.732, 6.662], [3.409, 2.436, 19.183], [7.892, 6.78, 5.95], [8.597, 5.654, 6.893], [3.987, 2.076, 7.177], [8.492, 9.428, 5.711], [0.332, 6.091, 15.757], [1.654, 6.232, 16.589], [3.704, 6.543, 9.778], [6.546, 2.634, 10.322], [5.31, 1.259, 6.808], [0.48, 10.253, 5.152], [0.586, 8.422, 11.404], [3.064, 2.584, 8.375], [1.046, 10.474, 9.7], [6.925, 5.883, 11.927], [2.675, 5.5, 9.01], [3.516, 7.519, 11.053], [7.902, 7.154, 12.12], [4.622, 0.233, 14.523], [1.571, 7.56, 17.589], [1.812, 9.099, 21.694], [1.569, 5.083, 17.878], [7.144, 9.098, 17.943], [1.638, 0.099, 12.346], [8.811, 9.099, 21.692], [3.604, 9.263, 17.882], [1.831, 6.56, 19.466], [3.563, 8.772, 23.506], [3.447, 7.774, 19.398], [1.178, 2.36, 17.334], [-0.14, -0.055, 19.857], [1.808, 1.126, 21.492], [-0.074, 3.867, 18.306], [8.888, 7.889, 17.702], [3.587, 5.281, 19.788], [5.312, 3.847, 21.692], [0.1, 2.447, 19.675], [8.812, 3.85, 21.695], [5.33, 6.663, 19.416], [3.408, 2.862, 15.835], [3.561, 1.08, 23.446], [0.061, 6.332, 23.457], [3.563, 10.211, 21.976], [7.3, 4.105, 16.031], [7.062, 6.33, 23.452], [1.813, 3.85, 21.69], [8.79, -0.03, 17.815], [7.01, -0.024, 19.733], [3.751, 0.024, 19.836], [5.307, 1.388, 19.359], [0.064, 3.521, 23.505], [3.55, 8.588, 16.001], [5.311, 7.626, 23.082], [0.061, 10.213, 21.976], [7.133, 3.982, 18.036], [7.06, 3.521, 23.507], [0.079, 5.156, 19.905], [0.061, 8.774, 23.505], [8.809, 1.127, 21.495], [7.069, 2.523, 19.569], [1.831, 1.252, 19.443], [5.544, 5.465, 17.752], [3.001, 0.578, 16.577], [8.735, 1.303, 19.404], [8.823, 6.596, 19.407], [8.811, 7.627, 23.083], [8.813, 6.378, 21.498], [3.563, 6.33, 23.454], [5.311, 2.375, 23.082], [5.309, 1.126, 21.496], [0.061, 1.08, 23.448], [0.021, 9.141, 18.202], [7.06, 8.772, 23.506], [8.876, 5.14, 18.026], [5.309, 6.374, 21.498], [5.467, 2.724, 17.66], [8.812, 2.375, 23.081], [1.811, 7.628, 23.086], [0.28, 9.586, 16.212], [7.029, 5.239, 19.837], [0.062, 4.965, 21.983], [5.313, 9.097, 21.69], [3.563, 4.964, 21.981], [7.062, 1.079, 23.453], [4.945, 1.399, 16.019], [7.062, 4.962, 21.98], [1.81, 6.378, 21.501], [1.812, 2.375, 23.078], [7.063, 10.213, 21.979], [3.562, 3.521, 23.506], [9.02, -0.049, 14.146], [8.873, 2.601, 17.742], [7.006, 8.789, 15.902], [9.593, 7.856, 15.24], [5.356, 0.126, 17.631], [4.754, 2.215, 11.432], [10.284, 1.536, 12.676], [9.585, 1.019, 15.912], [6.875, 10.086, 14.03], [3.517, 1.933, 9.777], [7.143, 7.75, 19.528], [2.284, 9.772, 14.608], [1.795, 10.042, 18.44], [1.21, 1.397, 14.861], [0.976, 8.078, 13.967], [3.727, 4.171, 17.743], [0.09, 7.684, 19.668], [6.884, 3.664, 13.428], [6.852, 1.664, 15.224], [5.126, 6.973, 15.846]]}, "run_times": ["melt and quench of 2 cells with the learned potential PET-MAD, 64 runs (164 atoms): 1,919 to 4,267 s each on 4 vCPUs (AMD EPYC, Intel Xeon).", "r²SCAN relaxation in VASP, 128 runs (164 atoms): 941 to 3,904 s each on 16 vCPUs (AMD EPYC, Intel Xeon).", "HSE06 single point in VASP, 4 runs (164 atoms): 1,253 to 2,311 s each on 16 vCPUs (AMD EPYC, Intel Xeon)."]}